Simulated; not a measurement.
{"formula": "Ba2Au4In2Ga", "space_group": "I4/mmm", "property": "electric field gradients and quadrupole couplings", "method": {"name": "r²SCAN", "program": "dft", "known_error": "These runs use's own PAW data, which differ from the ground state's."}, "notes": ["The gradients are for atoms at rest. Vzz is the tensor's principal value of largest size. A coupling is the size of eQVzz/h, for the isotope's tabulated quadrupole moment Q (Stone, IAEA, INDC(NDS)-0833, 2021).", "Spin–orbit coupling is left out, which can move the gradients at and beside Au and In. In our tests it moved some heavy elements' by next to nothing, and Bi's in Bi₂Se₃ by over half."], "caution": "Some of these results are doubtful; see the notes after them.", "structure": {"cell": {"a": 7.184, "c": 9.089}, "sites": [["Ba", "4d", 0, 0.5, 0.25], ["Au", "8h", 0.2555, 0.2555, 0], ["In", "4e", 0, 0, 0.3306], ["Ga", "2a", 0, 0, 0]], "relaxed_in": "r²SCAN", "starting_structure": "a calculated one from the Alexandria database"}, "values": {"sites": {"Ba": {"Vzz_1e21_V_per_m2": 0.81, "asymmetry": 0.0, "isotope": "137Ba", "quadrupole_coupling_size_MHz": 4.61, "highest_NQR_line_MHz": 2.31}, "Au": {"Vzz_1e21_V_per_m2": -27.9, "asymmetry": 0.28, "Vzz_axis": "at right angles to c (towards a neighbouring Ga)", "isotope": "197Au", "quadrupole_coupling_size_MHz": 369, "highest_NQR_line_MHz": 187}, "In": {"Vzz_1e21_V_per_m2": 1.77, "asymmetry": 0.0, "isotope": "115In", "quadrupole_coupling_size_MHz": 33.0, "highest_NQR_line_MHz": 5.49}, "Ga": {"Vzz_1e21_V_per_m2": 9.6, "asymmetry": 0.0, "isotope": "69Ga", "quadrupole_coupling_size_MHz": 39.7, "highest_NQR_line_MHz": 19.9}}}, "ground_state": {"method": "r²SCAN", "program": "dft", "energy_above_hull_meV_per_atom": 122, "magnetic_order": "none"}, "notes_on_the_results": {"notes": ["By Löwdin's projections in the DFT code, Au's d orbitals hold 9.69 electrons, and dxy + dx²−y² − (dxz + dyz)/2 − dz² is +0.06, with z along the axis of Vzz. These counts move charge from anions to cations, so they compare only between sites with like neighbours, and to about 0.03 electron. A positive imbalance makes Vzz more positive, but uneven p orbitals, which aren't counted, often outweigh it.", "The gradient at Au is less sure than the known error says. Those of linear gold(I) were 11 to 38% too small, and those of square-planar gold(III) up to 1.9 mm/s off, most of all where the measured one is near zero.", "At Ba, In and Ga, a coarser mesh of k-points may change the gradient by up to a quarter, or by 0.04 × 10²¹ V/m² where it is small."]}, "run_times": {"this_property": ["r²SCAN single point with electric field gradients (9 atoms, 12×12×12 k-mesh): 69 s on 4 vCPUs (Intel Xeon).", "r²SCAN single point with electric field gradients on a coarser k-mesh as a check (9 atoms, 10×10×10 k-mesh): 67 s on 4 vCPUs (Intel Xeon).", "r²SCAN single point (9 atoms, 384 k-points): 36 s on 4 vCPUs (Intel Xeon).", "Together these used 11 vCPU-minutes."]}}